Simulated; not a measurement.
{"reaction": "[IrCl(cod)]2 → 2 IrCl(cod)", "what": "Splitting the dimer of chloro(1,5-cyclooctadiene)iridium, in the gas", "ligands": {"cod": "1,5-cyclooctadiene"}, "about": "Each species is calculated as one uncharged molecule in vacuum, in its lowest form found, whatever its form in a real solid, liquid or vapour. Molecules are chosen to fill series, and some have never been made.", "method": {"program": "The DFT code, in Gaussian basis sets, with all electrons and scalar relativity (X2C).", "structures": "Shapes, conformers and spins were searched with the learned potential OrbMol-v2. The lowest few of each spin were then relaxed in PBE0-D3(BJ), which also gave the harmonic vibrations. That used x2c-TZVPPall on C and H, and the energies' basis on other atoms.", "energies": "Single points on those structures, each with a search for lower electronic states, in x2c-TZVPPall (quadruple zeta from K on) with added diffuse functions, and with no counterpoise correction. Open shells are unrestricted, and so is a singlet where that lowers it. Each species has the spin that is lowest in ωB97M-V, which is the main method. ωB97M(2) is a double hybrid. Its second-order term can fail badly for a partly filled d shell, above all in the first row.", "thermal_terms": "An ideal gas at 1 bar, of rigid rotors with PBE0-D3(BJ)'s unscaled harmonic vibrations. The entropy of modes under about 100 cm⁻¹ is damped by Grimme's formula. Only one conformer counts, so entropies and free energies of floppy molecules are rough. All the methods share these terms, and the spin–orbit shift.", "charges_and_bond_orders": "Intrinsic charges and spin populations come from the DFT code's own form of intrinsic atomic orbitals, and bond orders are Wiberg–Mayer indices in similar orbitals.", "spin_orbit_coupling": "Its shift is that of self-consistent two-component PBE0, in a triple-zeta basis with spin–orbit core potentials on heavy atoms. A light degenerate radical has its first-order lowering instead, and a free F, Cl or Br atom has its hydride's shift plus that lowering (an atom's from the DFT code's built-in PBE atom)."}, "check_against_measurements": "This reaction counts as unchecked, as the check had too few cases like it. On 20 measured enthalpies of splitting dimers (halides of Li, Na, K, Al, Ga, In, Sn and Fe, and Al2Me6), ωB97M-V is off by a mean of 5 kJ/mol (3.1%), and passes the marks that were set beforehand.", "check_of_the_search": "Of 139 random reactions that were searched again, with 2.5 times the effort and other random starts, 0 of 263 species and 2 of 32 saddles came out over 4 kJ/mol lower. The largest fall in a barrier was 41 kJ/mol (13%). The reaction enthalpies moved by a mean of 0.1 kJ/mol (0.04%). That leaves out 1 whose repeat hadn't ended.", "products_less_reactants": {"enthalpy_at_298_K_kJ_per_mol": {"ωB97M-V": 264.0, "PBE0-D3(BJ)": 255.4, "r²SCAN-D4": 253.3, "ωB97M(2)": 290.0}, "agreement": "The 4 values agree on its sign. They span 37 kJ/mol, or 14% of ωB97M-V's.", "its_parts_kJ_per_mol": {"ωB97M-V electronic energy": 272.8, "spin–orbit shift": -1.5, "PBE0-D3(BJ) zero-point energy": -6.3, "heating to 298 K": -0.9}, "PBE0-D3(BJ)_entropy_at_298_K_J_per_mol_K": 222, "ωB97M-V_Gibbs_energy_at_1_bar_kJ_per_mol": {"298 K": 198, "500 K": 151, "700 K": 105}, "D3(BJ)_dispersion's_part_of_PBE0's_value_kJ_per_mol": 39.2}, "ceilings_on_the_rate": {"method": "A rough ceiling, as no path was searched: the equilibrium constant, times the rate at which the two products would rejoin if every collision of hard spheres 5 Å across did so, and at most kT/h. A barrier to rejoining, a change of spin or the need to line up makes the real rate lower, perhaps by powers of ten. It's the forward rate alone, in the high-pressure limit, so a small molecule at a reactor's pressure can be far slower, and a surface far faster. The rates aren't checked against measurements, and an error of 10 kJ/mol changes one 8-fold at 300 °C. The methods share their entropies, whose error can be tenfold too, and isn't in the spread.", "200 °C": {"log10_of_the_rate_per_s": {"ωB97M-V": -8.2, "PBE0-D3(BJ)": -7.3, "r²SCAN-D4": -7.0, "ωB97M(2)": -11.1}, "spread_across_methods_in_powers_of_ten": 4.1, "in_ωB97M-V": {"set_by": "the products' parting", "ΔH_kJ_per_mol": 261, "log10_of_the_prefactor_of_exp(−ΔH/RT)_per_s": 20.7}}, "300 °C": {"log10_of_the_rate_per_s": {"ωB97M-V": -3.1, "PBE0-D3(BJ)": -2.3, "r²SCAN-D4": -2.1, "ωB97M(2)": -5.5}, "spread_across_methods_in_powers_of_ten": 3.3, "in_ωB97M-V": {"set_by": "the products' parting", "ΔH_kJ_per_mol": 260, "log10_of_the_prefactor_of_exp(−ΔH/RT)_per_s": 20.6}}, "400 °C": {"log10_of_the_rate_per_s": {"ωB97M-V": 0.4, "PBE0-D3(BJ)": 1.1, "r²SCAN-D4": 1.3, "ωB97M(2)": -1.6}, "spread_across_methods_in_powers_of_ten": 2.8, "in_ωB97M-V": {"set_by": "the products' parting", "ΔH_kJ_per_mol": 258, "log10_of_the_prefactor_of_exp(−ΔH/RT)_per_s": 20.5}}}, "species": [{"species": "[IrCl(cod)]2", "name": "chloro(1,5-cyclooctadiene)iridium dimer", "formula": "C16H24Cl2Ir2", "spin": "singlet", "spins_tried": ["singlet", "quintet"], "starts_relaxed": {"by the learned potential": 70, "by DFT, until clearly higher": 3}, "in_PBE0-D3(BJ)": {"bonds_to_the_centre": [{"ligand": "Cl", "count": 2, "binds": "bridging", "distances_Å": {"Ir–Cl": [2.387, 2.387]}, "sum_of_those_bonds'_orders": 0.73, "ligand's_intrinsic_charge_e": -0.38}, {"ligand": "cod", "count": 2, "binds": "by 4 of its 4 possible donor atoms", "distances_Å": {"Ir–C": [2.081, 2.082, 2.093, 2.094]}, "sum_of_those_bonds'_orders": 2.37, "ligand's_intrinsic_charge_e": -0.18}], "angles_degrees": {"Cl–Ir–Cl": [84], "Cl–Ir–cod": [138]}, "distance_between_the_centres_Å": 2.929, "bond_order_between_the_centres": 0.11, "centre's_charge_e": {"intrinsic": 0.56, "Bader": 0.58}, "dipole_moment_D": 2.79, "highest_filled_level_eV": -5.74, "orbital_gap_eV": 4.3, "zero_point_energy_kJ_per_mol": 975.8, "entropy_at_298_K_J_per_mol_K": 606, "strongest_harmonic_infrared_bands_[cm⁻¹,km/mol]": [[937, 51], [3024, 191], [3069, 174], [3104, 81], [3144, 83]], "atoms_Å": "Ir 0.000 0.000 0.000; Cl 0.480 -0.273 2.322; C -2.243 0.815 -1.887; C -2.630 1.320 -0.496; C -1.437 1.446 0.414; C -0.215 2.081 0.072; C 0.017 2.768 -1.261; C 0.671 1.821 -2.270; C 0.299 0.382 -2.024; C -1.026 -0.086 -1.822; H -2.046 1.650 -2.562; H -3.077 0.264 -2.324; H -3.316 0.605 -0.034; H -3.174 2.271 -0.558; H -1.681 1.407 1.473; H 0.372 2.470 0.900; H -0.930 3.152 -1.644; H 0.656 3.640 -1.110; H 1.757 1.897 -2.179; H 0.428 2.113 -3.299; H 1.011 -0.337 -2.422; H -1.210 -1.129 -2.063; Ir -0.605 -2.306 1.701; Cl 0.854 -2.221 -0.185; C -3.374 -3.499 1.296; C -3.559 -2.222 2.116; C -2.290 -1.808 2.814; C -1.461 -2.670 3.577; C -1.791 -4.129 3.827; C -1.127 -5.038 2.790; C -0.941 -4.347 1.464; C -1.952 -3.619 0.784; H -3.627 -4.381 1.887; H -4.063 -3.495 0.450; H -3.842 -1.405 1.448; H -4.380 -2.330 2.836; H -2.247 -0.750 3.064; H -0.852 -2.197 4.343; H -2.874 -4.264 3.827; H -1.454 -4.408 4.827; H -0.136 -5.325 3.149; H -1.691 -5.970 2.664; H -0.151 -4.770 0.848; H -1.839 -3.529 -0.293"}}, {"species": "IrCl(cod)", "name": "chloro(1,5-cyclooctadiene)iridium", "formula": "C8H12ClIr", "spin": "singlet", "spins_tried": ["singlet", "triplet"], "starts_relaxed": {"by the learned potential": 46, "by DFT, until clearly higher": 2}, "in_PBE0-D3(BJ)": {"bonds_to_the_centre": [{"ligand": "Cl", "count": 1, "distances_Å": {"Ir–Cl": 2.269}, "bond_order": 0.57, "relaxed_force_constant_N_per_m": 218, "ligand's_intrinsic_charge_e": -0.53}, {"ligand": "cod", "count": 1, "binds": "by 4 of its 4 possible donor atoms", "distances_Å": {"Ir–C": [2.041, 2.045, 2.084, 2.104]}, "sum_of_those_bonds'_orders": 2.62, "ligand's_intrinsic_charge_e": -0.11}], "angles_degrees": {"Cl–Ir–cod": [145]}, "centre's_charge_e": {"intrinsic": 0.63, "Bader": 0.57}, "dipole_moment_D": 4.38, "highest_filled_level_eV": -6.33, "orbital_gap_eV": 4.27, "zero_point_energy_kJ_per_mol": 484.7, "entropy_at_298_K_J_per_mol_K": 414, "strongest_harmonic_infrared_bands_[cm⁻¹,km/mol]": [[359, 36], [3030, 68], [3072, 62], [3109, 39], [3124, 39]], "atoms_Å": "Ir 0.000 0.000 0.000; Cl -0.595 -2.079 0.685; C 1.963 1.672 -1.625; C 2.674 0.368 -1.256; C 2.015 -0.316 -0.089; C 1.662 0.338 1.144; C 1.971 1.796 1.428; C 0.788 2.691 1.051; C -0.040 2.083 -0.055; C 0.490 1.598 -1.278; H 2.420 2.522 -1.115; H 2.078 1.865 -2.693; H 3.737 0.537 -1.046; H 2.635 -0.321 -2.103; H 2.214 -1.384 -0.025; H 1.616 -0.302 2.022; H 2.202 1.915 2.487; H 2.872 2.087 0.885; H 1.129 3.696 0.779; H 0.138 2.810 1.921; H -1.079 2.415 -0.071; H -0.186 1.585 -2.131"}}], "notes_on_the_results": {"remarks": ["The dimer is bridged by 2 Cl."]}, "run_times": ["search over shapes, conformers and spins, with the learned potential OrbMol-v2, 2 runs (22 to 44 atoms): 116 to 646 s each on 4 vCPUs (AMD EPYC).", "PBE0-D3(BJ) relaxations and vibrations, in the DFT code (44 atoms): 185 s on one H200.", "single points in four functionals, with PBE0's charges and bond orders, in the DFT code, 2 runs (44 atoms): 393 to 488 s each on 32 vCPUs (AMD EPYC).", "PBE0-D3(BJ) relaxation along soft imaginary modes, and vibrations, in the DFT code (44 atoms): 802 s on 32 vCPUs (AMD EPYC).", "PBE0-D3(BJ) relaxations and vibrations, in the DFT code (22 atoms): 325 s on 16 vCPUs (AMD EPYC).", "single points in four functionals, with PBE0's charges and bond orders, in the DFT code (22 atoms): 373 s on 16 vCPUs (AMD EPYC).", "PBE0 single points without and with spin–orbit coupling, in the DFT code (44 atoms): 178 s on 16 vCPUs (AMD EPYC).", "PBE0 single points without and with spin–orbit coupling, in the DFT code (22 atoms): 30 s on 8 vCPUs (AMD EPYC)."]}